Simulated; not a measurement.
{"formula": "Sr2BiRhO6", "space_group": "C2/m", "property": "dielectric response", "method": {"name": "r²SCAN perturbation theory, at 0 K", "program": "dft", "known_error": "In our tests against measurements, in r²SCAN, electronic permittivities were typically 5% off (81 crystals)."}, "caution": "Some of these results are doubtful; see the notes after them.", "structure": {"cell": {"a": 9.889, "b": 5.708, "c": 5.858, "beta": 125.34}, "sites": [["Sr", "4i", 0.2459, 0, 0.7351], ["Bi", "2a", 0, 0, 0], ["Rh", "2d", 0, 0.5, 0.5], ["O", "4i", 0.2575, 0, 0.1673], ["O", "8j", 0.053, 0.2551, 0.3087]], "relaxed_in": "r²SCAN", "starting_structure": "a calculated one, made by putting other elements into a structure from the Materials Project or the Crystallography Open Database and relaxing it with the learned potential PET-OMat"}, "values": {"static_permittivity": null, "electronic_permittivity": null, "ionic_permittivity": null, "refractive_index": null, "principal_refractive_indices": null, "birefringence": null, "reflectance_below_the_gap": null, "electronic_polarisability_Å3_per_formula_unit": null, "static_permittivity_tensor": null, "electronic_permittivity_tensor": null, "born_charges_e": null, "infrared_active_frequencies_cm-1": null, "permittivity_that_each_adds": null, "other_optical_frequencies_cm-1": null, "highest_polar_longitudinal_frequency_cm-1": null}, "ground_state": {"method": "r²SCAN", "program": "dft", "energy_above_hull_meV_per_atom": 38, "magnetic_order": "none"}, "notes_on_the_results": {"notes": ["The numbers that follow are only as calculated, and are too unsure to count as results. In r²SCAN the least direct gap is only 0.24 eV, under our limit of 0.3 eV, below which the response to a field may not be converged.", "Electronic permittivity ε∞, with the ions held: 13.76 along b, and from 14.65 to 17.45 in the plane of a and c, with a mean of 15.29. Well below the gap and above the vibrations, the mean gives a refractive index of 3.910, and the birefringence is 0.468. The least direct gap is only 0.24 eV in r²SCAN, whose gaps are usually too narrow, and spin–orbit coupling is left out, so the electronic permittivity and the figures that follow from it may be far off.", "Born charges in e, as means over directions: Sr +2.48, Bi +5.56 (principal values +5.11, +5.56 and +6.02), Rh +0.52 (principal values −0.29, +0.33 and +1.54), O1 −1.64 (principal values −3.32, −0.84 and −0.77), O2 −1.94 (principal values −3.57, −1.45 and −0.81).", "Static permittivity, with the ions free and the cell held: 60.9 along b, and from 23.7 to 26.6 in the plane of a and c, with a mean of 37.1. Of the 21.8 that the ions add to the mean permittivity, 13.3 comes from the vibration at 43 cm⁻¹ (kinetic energy 73% O and 25% Sr). The polar vibrations' mean frequency, weighted by what each adds and taken over inverse squares, is 54 cm⁻¹.", "Optical vibrations at Γ, without the longitudinal shift, run from 43 to 582 cm⁻¹, and number 27. The lowest optical vibration's kinetic energy is 73% O and 25% Sr, and the highest one's 100% O. With the field that a long polar wave brings, the polar vibrations reach 566 cm⁻¹ at most, so the highest frequency is still the 582 of one that isn't polar.", "The remaining notes are on the crystal's structure and ground state.", "In r²SCAN, a gap as narrow as this crystal's is often half the real one, or less."]}, "run_times": {"this_property": ["r²SCAN DFPT Γ-point phonons, permittivity and Born charges with their ground state (10 atoms, 300 k-points, 11×11×11 k-mesh for the density and further k-points of its own for the field's response): 82 s on 16 vCPUs (AMD EPYC).", "r²SCAN DFPT Γ-point phonons with their ground state (10 atoms, 1,176 k-points): 64 s on 16 vCPUs (AMD EPYC).", "Together these used 39 vCPU-minutes."]}}